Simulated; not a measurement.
{"formula": "SbF3", "space_group": "Imm2", "property": "orbital make-up of the electronic states", "method": {"name": "r²SCAN+rVV10, with Löwdin's projections of the states", "program": "our DFT code", "known_error": "In our tests on 61 crystals, our DFT code and VASP agreed within 0.05 eV on a centre and 1 point on a share nine times in ten, but another choice of orbitals often changes a share by 10 to 60% of itself, and typically moves a centre by 0.1 eV, or by 0.3 for an early metal's d and 0.7 for a metal's p."}, "notes": ["Our DFT code projects the states on free atoms' orbitals, made orthogonal by Löwdin's method, and our own script averages over energy, so counts and shares are approximate.", "A shell's centre is the mean energy of the middle 80% of its filled states, over all its element's atoms, and its marks are the means around their 10% and 90% points. Its count includes its share of the bonds, so a formally empty shell has one too.", "What a shell has below the lowest energy that is counted, as in the 2s bands of N, O and F, is left out, so its count can be short.", "Energies are from the valence-band top, and states are counted down to −12 eV, or −17 for Sb 5s. A shell may have gaps between its marks, so its centre is a mean and needn't be a level. Weight in a distant band can pull a mark far out, and the centre too.", "The shares of the highest filled and the lowest empty state are means over any states that are degenerate with them. Those within 0.3 eV can differ, since a flatter band nearby can outweigh that state.", "The rest of the states lies in shells that aren't named, such as most elements' outer s, or in no orbital, as between the atoms.", "These states are calculated without spin–orbit coupling, which would split Sb 5p.", "The remaining notes are on the crystal's structure and ground state.", "The gap of a halide in r²SCAN+rVV10 is typically 25 to 35% too narrow, by our tests."], "values": {"filled_shells": {"Sb 5s": {"electrons_per_atom": 1.7, "centre_eV": -4.44, "lower_mark_eV": -8.2, "upper_mark_eV": -0.2}, "Sb 5p": {"electrons_per_atom": 1.2, "centre_eV": -3.09, "lower_mark_eV": -5.1, "upper_mark_eV": -0.2}, "F 2p": {"electrons_per_atom": 5.6, "centre_eV": -2.88, "lower_mark_eV": -5.4, "upper_mark_eV": -1.4}}, "shares_within_0.3_eV_of_the_valence_band_top_percent": {"F 2p": 49, "Sb 5s": 33, "Sb 5p": 17, "the rest": 1}, "shares_within_0.3_eV_of_the_conduction_band_bottom_percent": {"Sb 5p": 77, "F 2p": 11, "the rest": 12}, "shares_of_the_highest_filled_state_percent": {"F 2p": 50, "Sb 5s": 32, "Sb 5p": 18, "the rest": 1}, "shares_of_the_lowest_empty_state_percent": {"Sb 5p": 76, "F 2p": 13, "the rest": 11}}, "structure": {"cell": {"a": 3.994, "b": 6.604, "c": 4.648}, "sites": [["Sb", "2a", 0, 0, 0], ["F", "2b", 0, 0.5, 0.3381], ["F", "4d", 0, 0.219, 0.7204]], "relaxed_in": "r²SCAN+rVV10", "starting_structure": "a calculated one from the Alexandria database"}, "ground_state": {"method": "r²SCAN+rVV10", "program": "our DFT code", "energy_above_hull_meV_per_atom": 7, "magnetic_order": "none"}, "notes_on_the_results": {"notes": ["The remaining notes are on the crystal's structure and ground state.", "The crystal lies 7 meV per atom above another structure of this formula, a measured one (COD 1527327) in space group Ama2."]}, "run_times": {"this_property": ["Our DFT code, r²SCAN+rVV10 single point with density of states (4 atoms, 8×8×8 k-mesh, 18×18×18 k-mesh for the density of states): 13 s on 16 vCPUs (Intel Xeon)."]}}